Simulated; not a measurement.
{"material": "amorphous Al₂O₃", "defect": "P in place of O", "method": "These results are calculated by density functional theory, in the hybrid HSE06 unless a key names another functional. The film is modelled by 6 periodic cells, with no surface, which were chosen from 8 for a low energy and a wide gap. First the learned potential PET-MAD-S 1.6 quenched them from the melt at about 60 K/ps, with springs to keep hot anions from pairing. r²SCAN then aged each by keeping whichever of over 100 local disturbances lowered it, and r²SCAN+rVV10 relaxed it to zero stress. Plain r²SCAN then relaxed its atoms once more. Each site is a random O atom of a cell. The film only relaxes about the defect, and isn't melted or annealed with it, so an impurity that was there during growth may be bonded otherwise. Our plane-wave PAW DFT code relaxed each charge at fixed volume and spin, first in r²SCAN (500 eV) from distorted starts and from the neighbouring charges' structures, and then in HSE06 (450 eV) from the best of those, at the k-point (¼, ¼, ¼), with Γ too for the band edges. Spin–orbit coupling and zero-point motion are left out. Charged cells have Kumagai and Oba's correction, and vertical levels that of Gake et al., both in our own code, with the film's dielectric constants from perturbation theory in r²SCAN, at Γ in one to three of its cells.", "known_error": "In our tests, mostly on vacancies, H and main-group guests in oxides and nitrides, a site's thermodynamic level in HSE06 moved by 0.05 eV in VASP at the same structures (root mean square), by 0.2 in a cell four times as large, and by 0.2 with 60% more starts, which moved a mean of six sites by 0.1. Most hardly moved, and a few by 1 eV or more. Those starts moved HSE06's vertical levels by 0.4 eV, and formation energies in both HSE06 and r²SCAN by 0.2, apart from two sites in Si₃N₄. Where we compared them, HSE06's gaps of such cells lay from about 1.5 eV under measured ones (SiO₂ and AlN) to about 1 over (Nb₂O₅), so whether a level near an edge is in a real film's gap isn't settled.", "check_against_measurements": "In HSE06, eleven vertical levels in amorphous oxides were 0.9 eV from measured absorption, photoemission and detrapping energies (root mean square), which misses our bar of 0.6, though an absorption also has the attraction that these leave out. The error in a change was 1.2 eV, against 2.1 for predicting none. HSE06's thermodynamic levels in two silicate glasses failed against redox potentials in melts: under 80% of pairs were in order, and changes were worse than predicting none. A melt compensates each charge and these cells don't, and the errors follow the defect's charge, by about 1 eV for each unit.", "definitions": "A level is the Fermi level at which two relaxed charges are equal in energy, whatever barrier lies between them. A vertical level keeps the atoms of its first charge, and has no attraction between electron and hole. Each method's edges are its own highest filled and lowest empty levels of the same cell with nothing added. They can be tail states, and they and the film's own traps can lie on the miscoordinated atoms that a fast quench leaves. U is the level at which a charge gains an electron less that at which it loses one. It is given only at sites where every carrier is on or beside the defect, so its mean needn't be the difference of the mean levels. A carrier counts as spread if under about half of it lies in a sphere of 15 atoms' volume. So small a cell can't hold a shallow, hydrogen-like state. A state with no unpaired electron is spin-restricted. Each method has its own state of each charge, which is the lowest that it found, except that one with a spread carrier has to be 0.7 eV lower to count, and one with a carrier trapped elsewhere 0.5 eV. Charges that weren't tried can be lower, as the film itself can trap further carriers. A bond is any contact within 0.45 Å of the covalent radii's sum that no third atom bridges at over 80°. Formation energies have the Fermi level at the method's own valence edge, and exchange atoms with black P and O₂ molecules. They leave out what the glass itself gained, where undoing the defect shows a gain. An atom's spin or share is that in its Voronoi cell.", "charges_tried": ["+1", "0", "−1"], "site": "5 of 6", "place_angstrom": [9.26, 7.51, 3.5], "bonds_of_the_O_that_was_there_in_r2scan": "Al at 1.68, Al at 1.69 Å", "the_host_cells_atoms_by_number_of_bonds_in_r2scan": {"Al": {"4": 24, "5": 18, "6": 2}, "O": {"2": 4, "3": 58, "4": 4}}, "structure_before_relaxing_made_from_the_r2scan_host": {"lattice_angstrom": [[10.76, 0.053, -0.124], [0.053, 10.451, 0.085], [-0.123, 0.085, 10.452]], "positions_angstrom": {"Al1": [5.57, 2.21, 2.63], "Al2": [6.56, 7.58, 10.44], "Al3": [8.26, 2.24, 7.97], "Al4": [1.29, 0.27, 4.81], "Al5": [3.82, 8.8, 1.04], "Al6": [1.55, 2.89, 6.32], "Al7": [9.18, 9.46, 0.87], "Al8": [4.74, 8.93, 8.48], "Al9": [1.46, 7.59, 5.53], "Al10": [5.71, 5.03, 8.74], "Al11": [4.79, 2.95, 6.31], "Al12": [0.52, 2.79, 3.82], "Al13": [7.01, 4.79, 1.19], "Al14": [9.42, 7.19, 7.05], "Al15": [5.37, 8.27, 4.06], "Al16": [2.75, 3.85, 2.06], "Al17": [10.48, 10.25, 8.64], "Al18": [10.44, 5.08, 5.86], "Al19": [2.83, 6.94, 2.74], "Al20": [4.54, 10.47, 5.92], "Al21": [7.46, 10.22, 8.78], "Al22": [10.41, 4.63, 1.31], "Al23": [8.62, 9.51, 6.16], "Al24": [3.4, 6.16, 10.21], "Al25": [3.14, 4.82, 4.74], "Al26": [3.12, 3.59, 9.37], "Al27": [5.78, 2.25, 10.0], "Al28": [2.93, 1.21, 8.31], "Al29": [8.92, 5.18, 9.27], "Al30": [6.13, 7.31, 6.44], "Al31": [8.54, 0.95, 3.16], "Al32": [6.01, 5.14, 3.85], "Al33": [3.06, 6.56, 7.48], "Al34": [6.32, 10.14, 1.97], "Al35": [1.05, 0.19, 1.58], "Al36": [1.97, 8.87, 8.66], "Al37": [7.49, 4.44, 6.65], "Al38": [0.41, 7.01, 9.93], "Al39": [7.26, 1.35, 5.45], "Al40": [3.32, 0.72, 3.01], "Al41": [8.61, 3.69, 3.66], "Al42": [7.81, 7.52, 2.64], "Al43": [0.09, 2.44, 9.64], "Al44": [0.0, 8.19, 3.4], "O45": [5.49, 1.46, 5.67], "O46": [1.37, 1.04, 3.14], "O47": [6.76, 8.82, 3.2], "O48": [6.01, 1.39, 1.1], "O49": [0.59, 1.65, 5.54], "O50": [2.71, 6.13, 5.79], "O51": [1.42, 7.17, 3.69], "O52": [3.29, 5.27, 3.04], "O53": [8.05, 2.66, 6.27], "O54": [7.42, 4.56, 4.71], "O55": [8.45, 0.11, 4.7], "O56": [7.04, 1.45, 9.08], "O57": [8.14, 3.91, 8.41], "O58": [0.55, 8.76, 9.71], "O59": [2.18, 8.19, 7.05], "O60": [5.66, 6.67, 4.78], "O61": [8.12, 8.06, 0.96], "O62": [2.06, 6.72, 9.09], "O63": [5.58, 8.93, 0.88], "O64": [3.78, 5.03, 8.49], "O65": [10.69, 9.37, 1.88], "O66": [9.83, 6.63, 8.74], "O67": [9.94, 9.14, 7.24], "O68": [5.09, 0.41, 3.1], "O69": [5.96, 3.98, 10.24], "O70": [1.73, 2.61, 9.02], "O71": [7.2, 2.04, 3.66], "O72": [0.63, 9.15, 4.82], "O73": [3.06, 0.19, 4.79], "O74": [4.6, 7.49, 7.51], "O75": [3.69, 2.42, 2.53], "O76": [8.96, 9.92, 9.63], "O77": [0.31, 1.04, 0.32], "O78": [3.44, 9.02, 9.66], "O79": [9.87, 1.58, 8.32], "O80": [6.56, 5.89, 7.41], "O81": [1.49, 0.12, 8.21], "O82": [6.68, 6.2, 2.35], "O83": [2.82, 10.17, 1.64], "O84": [3.09, 4.43, 0.42], "O85": [3.17, 2.38, 6.88], "O86": [5.46, 9.03, 5.64], "O87": [3.96, 8.22, 3.06], "O88": [7.87, 7.94, 6.38], "O89": [8.11, 0.08, 1.75], "O90": [8.69, 4.37, 1.95], "O91": [10.12, 4.03, 10.1], "O92": [0.2, 6.18, 1.0], "O93": [7.58, 5.92, 10.23], "O94": [5.14, 6.53, 10.01], "O95": [4.21, 10.43, 7.67], "O96": [2.98, 7.2, 1.03], "O97": [8.94, 5.47, 6.64], "O98": [10.19, 4.22, 4.36], "O99": [4.72, 4.14, 5.0], "O100": [0.75, 4.2, 7.04], "O101": [7.59, 0.22, 7.0], "O102": [0.03, 6.78, 6.06], "O103": [5.93, 3.94, 2.46], "O104": [5.82, 3.59, 7.51], "O105": [4.11, 2.1, 9.4], "O106": [0.99, 3.67, 2.22], "O107": [6.44, 8.82, 8.99], "O108": [2.01, 3.51, 4.68], "O109": [9.7, 2.19, 3.15], "P110": [9.26, 7.51, 3.5]}}, "gap_in_hse06_ev": 5.31, "gap_in_r2scan_ev": 4.22, "levels": [{"charges": "+1/0", "above_valence_edge_in_hse06_ev": 2.63, "below_conduction_edge_in_hse06_ev": 2.68, "above_valence_edge_in_r2scan_ev": 1.62}, {"charges": "0/−1", "above_valence_edge_in_hse06_ev": 3.03, "below_conduction_edge_in_hse06_ev": 2.28, "above_valence_edge_in_r2scan_ev": 2.23}], "vertical_levels": [{"from_charge": "0", "to_charge": "+1", "above_valence_edge_in_hse06_ev": 0.59, "below_conduction_edge_in_hse06_ev": 4.72}, {"from_charge": "0", "to_charge": "−1", "above_valence_edge_in_hse06_ev": 4.5, "below_conduction_edge_in_hse06_ev": 0.81}, {"from_charge": "−1", "to_charge": "0", "above_valence_edge_in_hse06_ev": 1.79, "below_conduction_edge_in_hse06_ev": 3.52}], "u_by_charge_in_hse06_ev": {"0": 0.4}, "states_in_hse06": [{"charge": "+1", "unpaired_electrons": 0, "carriers": "on or beside the defect", "lowest_of_the_charges_tried_at_fermi_levels": "below 2.63 eV", "formation_energy_in_r2scan_ev": 5.14, "correction_included_in_hse06_ev": 0.39, "bonds_of_the_added_P": "O at 1.75, Al at 2.27, Al at 2.30 Å", "new_bonds_between_anions": ["O88–P110 at 1.75 Å"], "other_minima": [{"uncorrected_energy_over_this_in_hse06_ev": 0.28, "unpaired_electrons": 0}, {"uncorrected_energy_over_this_in_hse06_ev": 0.89, "unpaired_electrons": 2}], "unpaired_electrons_tried_in_either_method": [0, 2], "starts": {"HSE06": 3, "r²SCAN": 14}, "largest_force_ev_per_angstrom": 0.049, "relaxed_positions_of_atoms_that_moved_over_0.15_angstrom": {"Al14": [9.68, 7.26, 7.14], "Al17": [10.54, 10.33, 8.81], "Al18": [10.4, 4.97, 5.99], "Al21": [7.51, 10.12, 8.63], "Al23": [9.08, 9.61, 5.98], "Al29": [8.96, 5.21, 9.03], "Al30": [5.65, 7.17, 6.32], "Al32": [5.87, 4.93, 4.04], "Al33": [2.91, 6.5, 7.56], "Al38": [0.43, 7.06, 10.09], "Al42": [7.67, 7.55, 2.48], "O51": [1.52, 7.36, 3.74], "O55": [8.6, 0.22, 4.59], "O56": [7.01, 1.35, 8.92], "O58": [0.6, 8.81, 9.85], "O60": [5.56, 6.61, 4.6], "O66": [9.91, 6.71, 8.83], "O67": [10.02, 9.1, 7.38], "O72": [0.46, 9.19, 4.95], "O74": [4.43, 7.46, 7.53], "O80": [6.5, 5.97, 7.25], "O82": [6.52, 6.46, 1.74], "O86": [5.41, 8.88, 5.6], "O88": [8.64, 7.9, 5.62], "O90": [8.64, 4.51, 1.95], "O92": [0.2, 6.23, 1.15], "O93": [7.52, 5.89, 9.95], "O94": [5.09, 6.59, 9.87], "O97": [8.97, 5.49, 6.92], "O98": [10.11, 4.11, 4.49], "O100": [0.66, 4.0, 7.15], "O101": [7.73, 0.0, 6.84], "O102": [0.24, 6.59, 6.25], "O109": [9.67, 2.29, 2.98], "P110": [9.07, 7.01, 4.18]}}, {"charge": "0", "unpaired_electrons": 1, "carriers": "on or beside the defect", "lowest_of_the_charges_tried_at_fermi_levels": "above 2.63 eV and below 3.03 eV", "formation_energy_in_r2scan_ev": 6.75, "bonds_of_the_added_P": "Al at 2.21, Al at 2.25 Å", "atoms_with_most_spin": [{"atom": "P110", "spin": 0.74}], "unpaired_electrons_tried_in_either_method": [1], "starts": {"HSE06": 2, "r²SCAN": 15}, "largest_force_ev_per_angstrom": 0.028, "relaxed_positions_of_atoms_that_moved_over_0.15_angstrom": {"Al2": [6.61, 7.43, 10.41], "Al29": [8.96, 5.15, 9.02], "Al32": [5.91, 4.99, 4.12], "Al34": [6.3, 10.28, 1.9], "Al42": [7.64, 7.6, 2.37], "O48": [6.07, 1.56, 1.1], "O57": [8.08, 3.76, 8.48], "O61": [8.19, 8.15, 0.79], "O63": [5.54, 9.15, 0.79], "O82": [6.5, 6.48, 1.65], "O93": [7.58, 5.86, 9.99], "O94": [5.09, 6.59, 9.82], "O97": [8.98, 5.41, 6.95], "O98": [10.13, 4.13, 4.5], "O102": [0.08, 6.7, 6.21], "O103": [5.99, 4.11, 2.56], "P110": [9.15, 6.88, 3.82]}}, {"charge": "−1", "unpaired_electrons": 0, "lowest_of_the_charges_tried_at_fermi_levels": "above 3.03 eV", "formation_energy_in_r2scan_ev": 8.99, "correction_included_in_hse06_ev": 0.03, "bonds_of_the_added_P": "Al at 2.20, Al at 2.21, Al at 2.59 Å", "unpaired_electrons_tried_in_either_method": [0], "starts": {"HSE06": 1, "r²SCAN": 10}, "largest_force_ev_per_angstrom": 0.037, "relaxed_positions_of_atoms_that_moved_over_0.15_angstrom": {"Al1": [5.61, 2.33, 2.52], "Al7": [9.24, 9.57, 0.78], "Al11": [4.79, 2.86, 6.52], "Al17": [10.46, 10.21, 8.48], "Al21": [7.48, 10.09, 8.64], "Al23": [8.57, 9.29, 5.88], "Al27": [5.76, 2.32, 9.77], "Al29": [8.94, 5.17, 9.07], "Al32": [5.94, 4.97, 4.14], "Al34": [6.31, 10.28, 1.84], "Al42": [7.73, 7.65, 2.49], "O47": [6.68, 8.94, 3.05], "O48": [6.06, 1.54, 0.98], "O56": [7.02, 1.31, 9.01], "O61": [8.23, 8.14, 0.85], "O68": [5.14, 0.57, 3.01], "O72": [0.83, 9.17, 4.81], "O80": [6.38, 5.59, 7.21], "O82": [6.59, 6.51, 1.75], "O88": [7.76, 7.88, 6.75], "O93": [7.51, 5.87, 9.96], "O97": [9.03, 5.45, 6.87], "O99": [4.72, 4.1, 5.21], "O101": [7.62, 0.1, 6.87], "O102": [0.22, 6.72, 6.32], "O103": [5.98, 4.12, 2.57], "O104": [5.58, 3.31, 7.98], "O105": [4.0, 2.01, 9.53], "P110": [9.07, 7.37, 4.21]}}]}